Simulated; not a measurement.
{"formula": "Ca2IrAu", "space_group": "P4/mmm", "property": "optical response and colour of a metal", "method": {"name": "r²SCAN", "program": "dft", "known_error": "In our tests on 21 metals, its reflectance near 633 nm missed the measured one by 4 percentage points in the median, but by 19 to 28 in copper, TiN and AuAl₂, and in an earlier test by 38 in VN."}, "notes": ["The spectrum is that of independent particles, without local fields or spin–orbit coupling. The free electrons' damping isn't calculated, but taken as 0.1 eV. The transitions between bands are smeared by 0.1 eV, and their lifetimes, which would smooth peaks and dips, are left out.", "A reflectance is a flat surface's at normal incidence, and the colour is that of its mirror reflection in daylight. They and ε are means over polarisations. The film is free-standing and has that mean ε, and the sunlight is AM1.5G. The sphere is far smaller than the wavelength, and a value for a range is a mean over photon energy.", "r²SCAN puts the filled d bands of Au too high, so any transitions from them begin too low, in a true metal by some tenths of an eV.", "The lowest plasmon is taken as the first energy at which ε₁ rises through zero with an ε₂ under 2, or under 5 if that zero is sharp. The strongest peak of energy loss can lie far higher. Over 8 eV ε₁ often grazes zero, so the plasmon can be many eV wide, and another zero could have counted. Its energy hasn't been tested against measurement."], "structure": {"cell": {"a": 3.408, "c": 7.367}, "sites": [["Ca", "2g", 0, 0, 0.2286], ["Ir", "1c", 0.5, 0.5, 0], ["Au", "1d", 0.5, 0.5, 0.5]], "relaxed_in": "r²SCAN", "starting_structure": "a calculated one from the Alexandria database"}, "values": {"unscreened_plasma_energy_of_free_electrons_eV": 4.54, "polarisation_of_plasmon_and_onset": "none, as they are those of the mean ε", "lowest_plasmon_eV": 11.37, "interband_onset_eV": null, "reflectance_percent": {"450 nm": 57, "550 nm": 62, "633 nm": 67, "650 nm": 67}, "permittivity_at_633_nm": {"ε1": -12, "ε2": 16}, "interband_ε2": {"0.5 eV": 43, "0.75 eV": 33, "1 eV": 29, "1.25 eV": 35, "1.5 eV": 29, "2 eV": 14, "3 eV": 6.9, "5 eV": 5.9}, "plasmonic_quality_−ε1/ε2_at_633_nm": 0.75, "colour_CIELAB": {"L*": 83, "a*": 3, "b*": 6, "C*": 7}, "sunlight_absorbed_by_an_opaque_piece_percent": 36, "daylight_through_a_10_nm_film_percent": 33, "width_of_hyperbolic_range_eV": 0.0, "absorption_of_a_small_sphere_in_water_um2_per_um3": {"400 to 700 nm": 26, "700 to 1350 nm": 4.5}, "mean_interband_ε2_from_800_to_2500_nm": 33}, "ground_state": {"method": "r²SCAN", "program": "dft", "energy_above_hull_meV_per_atom": 142, "magnetic_order": "none"}, "notes_on_the_results": {"notes": ["The free electrons' plasma energy is 4.54 eV (4.6 across c and 4.5 along c). The mean ε₁ first rises through zero at 4.13 eV, but with an ε₂ of 4.8 that is too damped to count as a plasmon. With such a loss a zero counts only if its width is under a fifth of its energy, and this one's width is 3.65 eV. The lowest zero that is sharp, or has little loss, is the plasmon at 11.37 eV.", "Up to 8 eV, the mean ε₂ of the transitions between bands has a local peak of 6.8 at 5.3 eV. It is already over 1 at 0.3 eV, the lowest energy that is looked at, so no onset is given. A clear window, in which it stays under 1 just above the plasmon, is looked for only where the plasmon lies under 5 eV.", "At 633 nm, by axis, ε is −9.1 + 15i across c and −18 + 18i along c. Depending on the polarisation, it reflects 64% across c and 74% along c, a contrast of 11 points by the unrounded values.", "Between 0.5 and 5 eV, a small sphere of it in water absorbs with its most prominent peak at 3.44 eV, where its cross-section for each volume is 68 μm² per μm³ and ε is −1.4 + 4.4i for the polarisation that absorbs most. The sphere's plasmon needs ε₁ near −3.5 and a small ε₂.", "From 0.84 eV to 1.45 eV, ε₁ is negative for one polarisation and positive for another, and that is the widest of several such stretches. But to count as hyperbolic it has to be larger in size than ε₂ in both, and no such range is 0.05 eV wide. Within that stretch it comes nearest at 1.24 eV, where ε is −14 + 31i across c and 21 + 44i along c."]}, "run_times": {"this_property": ["r²SCAN single point with independent-particle optics (4 atoms, 648 k-points, 324-point k-mesh for the optics, 69 bands, k·p interpolation between the k-points): 47 s on 4 vCPUs (Intel Xeon)."]}}